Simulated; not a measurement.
{"material": "amorphous Ge₀.₉Ga₀.₁O₁.₉₅ on monolayer WSe₂", "family": "amorphous insulators on monolayer channels", "design": {"channel": "WSe2", "host": "Ge", "guest": "Ga", "share": 0.1, "nitrogen": 0}, "what": "one periodic stack of amorphous Ge₀.₉Ga₀.₁O₁.₉₅ and monolayer WSe₂, with two interfaces", "formula": "Ga4W12Ge40H8O90Se24", "method": "A stack is periodic, with one perfect trigonal prismatic sheet of 12 formula units between the two faces of a film of the insulator. The film was melted and quenched alone by the learned potential PET-MAD, with every mass set to 25 u, and four hydrogens on each face, which extra anions balance (two H₂O in an oxide). Restraints kept it within 21 Å, the anions apart, and each hydrogen on an anion near its face. That potential, with D3's dispersion, laid the sheet on the film and set the stack's height. Then r²SCAN+rVV10 relaxed its atoms for up to about eight steps at Γ, and r²SCAN at one other k-point lined up the sheet and the film's middle by the potentials at their atoms. The insulator's edges are medians over 6 cells of the glass alone, which PET-MAD quenched and r²SCAN relaxed. They are from PBE0 with 1/ε∞ of exact exchange, in one snapshot of PET-MAD's zero-point and 300 K vibrations. The sheet is cut from the 2H crystal, as r²SCAN+rVV10 relaxes that. Its edges are the free sheet's in HSE06, each moved as spin–orbit coupling moves r²SCAN's. The code is our DFT code, but for the crystal, the spin–orbit shifts and the glass's ε∞, which are VASP's.", "check_against_measurements": {"summary": "This method failed its check, against 20 barriers for holes by photoemission on MoS₂ and WS₂ of one or more layers. A change of insulator was 1.31 eV off (root mean square), where 0.5 was allowed and predicting no change gives 1.28. The values were 1.0 eV off, and the worst, one each of TiO₂ and ZnO, 2.5 eV. Three changes of channel on silica were 0.95 eV off, against 0.57. Six conduction edges by internal photoemission were from 0.4 eV too low to 1.4 eV too high. These figures are from before hydrogen was tethered to the anions in the melt. The channel's gap, which the barrier for electrons subtracts, is unchecked, as are the density, the permittivity and the bonds.", "properties": {}}, "caveats": ["The barriers rest on the dipoles of the film's faces, which the potential and the assumed amount of hydrogen set, and the standard errors leave that out. The potential feels no long-range field, and nothing keeps a film unpolarised. So a stack's barriers are for the film's middle, between faces whose own can differ by 2 eV. An insulator that is grown on a sheet may meet it quite differently, and its screening of the sheet's gap isn't included.", "A stack has a gap if r²SCAN gives it over 0.3 eV at its one k-point. The others are averaged in, and the mean is unsound if they are the majority.", "By our own rule, a cell is partly crystallised if its cations' strongest Bragg peak is over half a perfect crystal's. Glassy ones have 0.15 to 0.4 of it, and some lie between.", "The hybrid's gaps of these glasses can miss those of real films by about 2 eV either way. Silica's is 9.9 eV against a measured 8.9 (Afanas'ev and Stesmans, 2000).", "The quick quench leaves defects in some films, such as molecules of water, or silicon with under four anions."], "this_stack": {"electron_barrier_ev": -0.811, "hole_barrier_ev": 5.674, "r2scan_gap_at_one_k_point_ev": 0.88}, "mean_of_all_stacks": {"electron_barrier_ev": -0.31, "hole_barrier_ev": 5.174, "percent_with_a_gap": 93.75}, "partly_crystallised": false, "strongest_bragg_peak_of_the_cations": 0.174, "closest_pair_across_without_hydrogen": {"atoms": "Se–O", "angstrom": 2.87}, "hydrogens_on_no_anion": 0, "quench_ps": 15.0, "structure_from_learned_potential": {"lattice_angstrom": [[11.424, 0.0, 0.0], [-5.712, 9.894, 0.0], [0.0, 0.0, 26.258]], "sites_fractional": [["W", 0.1887, 0.6615, 0.0529], ["Se", 0.857, 0.3276, 0.9911], ["Se", 0.8563, 0.3279, 0.1171], ["W", 0.3553, 0.9946, 0.0531], ["Se", 0.0218, 0.6603, 0.9894], ["Se", 0.0227, 0.6612, 0.1166], ["W", 0.1888, 0.1603, 0.0534], ["Se", 0.8563, 0.8285, 0.9895], ["Se", 0.8553, 0.8263, 0.1164], ["W", 0.357, 0.4942, 0.0523], ["Se", 0.0212, 0.1599, 0.9909], ["Se", 0.0226, 0.1606, 0.1172], ["W", 0.5226, 0.8275, 0.0527], ["Se", 0.1887, 0.494, 0.9901], ["Se", 0.1916, 0.4956, 0.1155], ["W", 0.5231, 0.3275, 0.0535], ["Se", 0.1888, 0.9944, 0.9896], ["Se", 0.1883, 0.9938, 0.1166], ["W", 0.6897, 0.6604, 0.0524], ["Se", 0.357, 0.3264, 0.9902], ["Se", 0.3555, 0.3281, 0.1165], ["W", 0.8551, 0.9934, 0.0538], ["Se", 0.523, 0.6611, 0.9888], ["Se", 0.5232, 0.6601, 0.1152], ["W", 0.6889, 0.161, 0.0537], ["Se", 0.3559, 0.8281, 0.9897], ["Se", 0.3554, 0.828, 0.1158], ["W", 0.8562, 0.4946, 0.0535], ["Se", 0.5232, 0.1613, 0.99], ["Se", 0.5214, 0.1604, 0.1169], ["W", 0.0223, 0.827, 0.0529], ["Se", 0.6897, 0.4928, 0.9895], ["Se", 0.6893, 0.4951, 0.1166], ["W", 0.0229, 0.3273, 0.0538], ["Se", 0.6897, 0.9951, 0.99], ["Se", 0.6878, 0.9931, 0.1168], ["O", 0.6048, 0.5327, 0.369], ["Ge", 0.1382, 0.444, 0.6373], ["O", 0.9965, 0.8901, 0.5495], ["O", 0.9083, 0.888, 0.6543], ["Ge", 0.1899, 0.8184, 0.7452], ["Ge", 0.4206, 0.8674, 0.6712], ["Ge", 0.5276, 0.7412, 0.2727], ["O", 0.6214, 0.4186, 0.6036], ["O", 0.995, 0.1921, 0.4059], ["Ge", 0.3267, 0.8161, 0.5526], ["O", 0.7046, 0.8394, 0.2667], ["Ge", 0.1585, 0.6667, 0.8387], ["Ge", 0.4471, 0.4961, 0.3446], ["O", 0.5409, 0.0445, 0.6789], ["O", 0.0736, 0.2383, 0.804], ["O", 0.0146, 0.8383, 0.3013], ["O", 0.3255, 0.4572, 0.806], ["Ge", 0.958, 0.1425, 0.4694], ["O", 0.5278, 0.0767, 0.8586], ["Ge", 0.7706, 0.5082, 0.5709], ["Ge", 0.6658, 0.6318, 0.8289], ["O", 0.7126, 0.9575, 0.6523], ["O", 0.106, 0.5036, 0.8607], ["O", 0.1761, 0.3633, 0.6863], ["O", 0.8932, 0.0562, 0.5776], ["O", 0.7216, 0.8646, 0.3737], ["Ge", 0.8753, 0.8964, 0.5895], ["O", 0.9057, 0.6478, 0.599], ["O", 0.5365, 0.921, 0.7846], ["O", 0.0379, 0.5058, 0.6616], ["O", 0.5138, 0.386, 0.7541], ["O", 0.4755, 0.5729, 0.2855], ["O", 0.5174, 0.4385, 0.4705], ["O", 0.742, 0.5877, 0.5188], ["O", 0.7109, 0.7835, 0.5725], ["O", 0.0941, 0.1742, 0.5093], ["Ge", 0.7874, 0.955, 0.3171], ["O", 0.4522, 0.7497, 0.6993], ["Ge", 0.8915, 0.3932, 0.6948], ["O", 0.4393, 0.8686, 0.6037], ["O", 0.6263, 0.7186, 0.4655], ["Ge", 0.823, 0.9409, 0.695], ["O", 0.2938, 0.2042, 0.8326], ["O", 0.1874, 0.3161, 0.9045], ["O", 0.6709, 0.1163, 0.5743], ["O", 0.5066, 0.0189, 0.3807], ["Ge", 0.9533, 0.3132, 0.384], ["Ge", 0.7698, 0.8361, 0.4323], ["O", 0.7955, 0.1311, 0.8171], ["O", 0.2088, 0.0538, 0.3596], ["O", 0.1432, 0.1431, 0.6218], ["Ge", 0.5121, 0.1007, 0.5458], ["O", 0.8152, 0.7685, 0.8498], ["O", 0.8498, 0.4131, 0.5578], ["Ge", 0.6857, 0.0917, 0.6436], ["Ge", 0.2258, 0.2428, 0.6755], ["O", 0.7781, 0.4872, 0.4291], ["O", 0.6186, 0.2325, 0.3066], ["Ga", 0.4313, 0.372, 0.8153], ["Ge", 0.7774, 0.2583, 0.5282], ["O", 0.0293, 0.6712, 0.3842], ["O", 0.4918, 0.8194, 0.3214], ["Ga", 0.178, 0.3994, 0.8479], ["Ge", 0.083, 0.7425, 0.3239], ["O", 0.2302, 0.5717, 0.3233], ["O", 0.9455, 0.3579, 0.7525], ["Ge", 0.3895, 0.8574, 0.3583], ["O", 0.2614, 0.8471, 0.6845], ["Ga", 0.9456, 0.7564, 0.81], ["O", 0.0314, 0.9779, 0.8157], ["O", 0.1858, 0.6734, 0.7721], ["O", 0.0101, 0.6767, 0.4904], ["Ge", 0.6791, 0.4219, 0.7559], ["O", 0.0249, 0.6063, 0.2811], ["Ge", 0.0978, 0.0141, 0.3067], ["Ge", 0.3341, 0.5619, 0.5444], ["O", 0.5617, 0.4803, 0.8614], ["O", 0.0349, 0.7053, 0.8547], ["Ge", 0.0617, 0.183, 0.5743], ["O", 0.8317, 0.9755, 0.4727], ["Ge", 0.4501, 0.2988, 0.5982], ["O", 0.4447, 0.1417, 0.5969], ["O", 0.0296, 0.7971, 0.7477], ["O", 0.2595, 0.8495, 0.3204], ["O", 0.779, 0.4526, 0.7008], ["Ge", 0.6388, 0.6604, 0.5255], ["O", 0.894, 0.2449, 0.4929], ["O", 0.3456, 0.2759, 0.5462], ["Ge", 0.3444, 0.3445, 0.4864], ["O", 0.1998, 0.1423, 0.7289], ["Ge", 0.0197, 0.7498, 0.5506], ["O", 0.6753, 0.2765, 0.7799], ["O", 0.7633, 0.3101, 0.8838], ["O", 0.3389, 0.6992, 0.5142], ["O", 0.4341, 0.727, 0.2177], ["O", 0.3211, 0.7889, 0.863], ["O", 0.2773, 0.5719, 0.6057], ["Ga", 0.5605, 0.7907, 0.7557], ["Ge", 0.6067, 0.4274, 0.4176], ["O", 0.173, 0.7841, 0.5758], ["O", 0.1175, 0.449, 0.2276], ["O", 0.3143, 0.741, 0.4084], ["O", 0.2621, 0.4381, 0.4971], ["O", 0.0608, 0.3322, 0.5862], ["O", 0.9627, 0.0444, 0.3126], ["O", 0.0781, 0.4623, 0.4149], ["O", 0.7386, 0.0764, 0.3124], ["Ge", 0.1561, 0.1375, 0.7925], ["Ge", 0.0822, 0.4904, 0.2871], ["Ge", 0.9191, 0.6534, 0.4338], ["O", 0.3941, 0.3248, 0.6559], ["Ge", 0.9208, 0.2011, 0.7709], ["O", 0.8904, 0.7878, 0.4244], ["Ge", 0.3337, 0.2115, 0.3808], ["Ge", 0.6566, 0.1402, 0.3503], ["O", 0.9682, 0.341, 0.3179], ["O", 0.3658, 0.5248, 0.3963], ["O", 0.4844, 0.5609, 0.5556], ["O", 0.823, 0.2468, 0.6575], ["Ge", 0.2409, 0.5707, 0.3905], ["O", 0.4002, 0.9602, 0.5126], ["O", 0.5031, 0.2576, 0.3968], ["O", 0.3012, 0.9528, 0.7867], ["O", 0.5429, 0.6672, 0.8046], ["Ge", 0.686, 0.1945, 0.834], ["O", 0.264, 0.2293, 0.4375], ["O", 0.7358, 0.8331, 0.7431], ["O", 0.7791, 0.2451, 0.3961], ["O", 0.7649, 0.5801, 0.7882], ["O", 0.1905, 0.0975, 0.2525], ["O", 0.3456, 0.3221, 0.3315], ["O", 0.9292, 0.1036, 0.7217], ["O", 0.6206, 0.2265, 0.5022], ["Ge", 0.4192, 0.9295, 0.8227], ["H", 0.2054, 0.5209, 0.2169], ["H", 0.2601, 0.1875, 0.2621], ["H", 0.6812, 0.257, 0.2786], ["H", 0.4388, 0.811, 0.2085], ["H", 0.9571, 0.9776, 0.8337], ["H", 0.4044, 0.555, 0.8068], ["H", 0.2212, 0.257, 0.8945], ["H", 0.8546, 0.3789, 0.8752]]}, "structure_after_r2scan": {"lattice_angstrom": [[11.424, 0.0, 0.0], [-5.712, 9.894, 0.0], [0.0, 0.0, 26.258]], "sites_fractional": [["W", 0.2404, 0.686, 0.0544], ["Se", 0.909, 0.3522, 0.9911], ["Se", 0.9069, 0.352, 0.118], ["W", 0.4077, 0.0204, 0.0541], ["Se", 0.0744, 0.6856, 0.9905], ["Se", 0.0737, 0.6853, 0.1181], ["W", 0.2401, 0.185, 0.0546], ["Se", 0.9079, 0.8526, 0.9907], ["Se", 0.9072, 0.8507, 0.1183], ["W", 0.4079, 0.5191, 0.054], ["Se", 0.0714, 0.1828, 0.9919], ["Se", 0.0739, 0.185, 0.1187], ["W", 0.5748, 0.852, 0.0541], ["Se", 0.2403, 0.5198, 0.9912], ["Se", 0.2415, 0.5193, 0.1175], ["W", 0.5745, 0.3523, 0.0541], ["Se", 0.2405, 0.0191, 0.9905], ["Se", 0.2407, 0.0188, 0.118], ["W", 0.7412, 0.6852, 0.0539], ["Se", 0.4072, 0.3516, 0.9908], ["Se", 0.4077, 0.3524, 0.1178], ["W", 0.9066, 0.0175, 0.0552], ["Se", 0.5744, 0.6853, 0.9902], ["Se", 0.5752, 0.6853, 0.1175], ["W", 0.7406, 0.1856, 0.0542], ["Se", 0.4076, 0.8527, 0.9907], ["Se", 0.4082, 0.8541, 0.1169], ["W", 0.9077, 0.5189, 0.0542], ["Se", 0.5742, 0.1858, 0.9904], ["Se", 0.5744, 0.1862, 0.1179], ["W", 0.0743, 0.8521, 0.0543], ["Se", 0.7412, 0.5185, 0.9902], ["Se", 0.741, 0.5188, 0.1177], ["W", 0.0742, 0.3516, 0.0547], ["Se", 0.7414, 0.0189, 0.9907], ["Se", 0.7398, 0.0186, 0.1182], ["O", 0.5833, 0.5163, 0.3705], ["Ge", 0.131, 0.4452, 0.6377], ["O", 0.9931, 0.8845, 0.5524], ["O", 0.8957, 0.8851, 0.6553], ["Ge", 0.1759, 0.8251, 0.7448], ["Ge", 0.4097, 0.8745, 0.6723], ["Ge", 0.5082, 0.724, 0.273], ["O", 0.6089, 0.4065, 0.6021], ["O", 0.9766, 0.1753, 0.4063], ["Ge", 0.3147, 0.8088, 0.5527], ["O", 0.6863, 0.8187, 0.2705], ["Ge", 0.1473, 0.6688, 0.837], ["Ge", 0.4262, 0.4801, 0.3451], ["O", 0.5328, 0.0517, 0.6786], ["O", 0.0641, 0.236, 0.806], ["O", 0.9965, 0.819, 0.302], ["O", 0.3149, 0.4532, 0.7999], ["Ge", 0.9467, 0.1289, 0.4702], ["O", 0.5178, 0.0832, 0.8557], ["Ge", 0.7553, 0.4978, 0.568], ["Ge", 0.6532, 0.6377, 0.8282], ["O", 0.7068, 0.9636, 0.6516], ["O", 0.1002, 0.5058, 0.8568], ["O", 0.1716, 0.3672, 0.6867], ["O", 0.8865, 0.0522, 0.5766], ["O", 0.7084, 0.8767, 0.3786], ["Ge", 0.8693, 0.8934, 0.5901], ["O", 0.8898, 0.6357, 0.5971], ["O", 0.5114, 0.9229, 0.7789], ["O", 0.0313, 0.508, 0.661], ["O", 0.5063, 0.3821, 0.7528], ["O", 0.4563, 0.5551, 0.286], ["O", 0.4996, 0.4221, 0.4722], ["O", 0.7283, 0.5819, 0.5171], ["O", 0.705, 0.7802, 0.573], ["O", 0.0868, 0.1775, 0.5103], ["Ge", 0.7683, 0.943, 0.3175], ["O", 0.444, 0.7547, 0.6965], ["Ge", 0.8858, 0.3968, 0.6955], ["O", 0.4252, 0.8776, 0.604], ["O", 0.6131, 0.7139, 0.4663], ["Ge", 0.8143, 0.9446, 0.6952], ["O", 0.2896, 0.2058, 0.833], ["O", 0.2084, 0.3404, 0.9038], ["O", 0.6562, 0.1137, 0.5747], ["O", 0.4878, 0.0021, 0.3798], ["Ge", 0.9347, 0.2966, 0.3842], ["Ge", 0.7573, 0.8256, 0.4317], ["O", 0.7803, 0.126, 0.8131], ["O", 0.1859, 0.0369, 0.3612], ["O", 0.1299, 0.1403, 0.6245], ["Ge", 0.4936, 0.0909, 0.5468], ["O", 0.8029, 0.7728, 0.8492], ["O", 0.8361, 0.4072, 0.5506], ["Ge", 0.6778, 0.0964, 0.6442], ["Ge", 0.2155, 0.242, 0.6775], ["O", 0.7575, 0.4684, 0.4299], ["O", 0.5989, 0.2209, 0.3085], ["Ga", 0.4241, 0.3731, 0.8139], ["Ge", 0.7583, 0.2467, 0.5258], ["O", 0.0063, 0.6448, 0.3819], ["O", 0.4735, 0.7927, 0.3259], ["Ga", 0.178, 0.406, 0.8472], ["Ge", 0.0661, 0.7225, 0.3223], ["O", 0.2115, 0.553, 0.3244], ["O", 0.9453, 0.3599, 0.7511], ["Ge", 0.3716, 0.8385, 0.359], ["O", 0.2517, 0.8576, 0.6845], ["Ga", 0.932, 0.7586, 0.8093], ["O", 0.0226, 0.9781, 0.8174], ["O", 0.1746, 0.6802, 0.7698], ["O", 0.9933, 0.6731, 0.4873], ["Ge", 0.6743, 0.4283, 0.7561], ["O", 0.0139, 0.5893, 0.2786], ["Ge", 0.0773, 0.9946, 0.3072], ["Ge", 0.3286, 0.559, 0.5445], ["O", 0.5528, 0.4841, 0.8593], ["O", 0.0186, 0.7009, 0.8518], ["Ge", 0.0539, 0.1827, 0.5758], ["O", 0.8426, 0.9564, 0.4756], ["Ge", 0.435, 0.2943, 0.5985], ["O", 0.423, 0.1348, 0.5956], ["O", 0.0154, 0.8034, 0.7464], ["O", 0.2421, 0.833, 0.3216], ["O", 0.7763, 0.4594, 0.7012], ["Ge", 0.6291, 0.6579, 0.5262], ["O", 0.8697, 0.2206, 0.4925], ["O", 0.3247, 0.2778, 0.5494], ["Ge", 0.325, 0.3338, 0.4865], ["O", 0.1889, 0.141, 0.7305], ["Ge", 0.0052, 0.7382, 0.5492], ["O", 0.6826, 0.2906, 0.781], ["O", 0.7592, 0.3034, 0.8861], ["O", 0.3482, 0.704, 0.5154], ["O", 0.4139, 0.712, 0.2197], ["O", 0.3082, 0.7945, 0.8612], ["O", 0.2694, 0.5712, 0.6048], ["Ga", 0.5468, 0.7952, 0.7551], ["Ge", 0.5858, 0.41, 0.4184], ["O", 0.1531, 0.7538, 0.5732], ["O", 0.0974, 0.4123, 0.2294], ["O", 0.2925, 0.7233, 0.4095], ["O", 0.2547, 0.4392, 0.4961], ["O", 0.0522, 0.3314, 0.587], ["O", 0.9436, 0.0271, 0.314], ["O", 0.0591, 0.443, 0.4168], ["O", 0.7161, 0.0612, 0.3091], ["Ge", 0.1492, 0.1369, 0.7949], ["Ge", 0.0676, 0.4706, 0.2857], ["Ge", 0.8983, 0.6356, 0.4308], ["O", 0.3833, 0.322, 0.6567], ["Ge", 0.9149, 0.2018, 0.7711], ["O", 0.8621, 0.7623, 0.4155], ["Ge", 0.3124, 0.1947, 0.3813], ["Ge", 0.6375, 0.1241, 0.3494], ["O", 0.9512, 0.325, 0.3188], ["O", 0.3463, 0.5082, 0.3976], ["O", 0.4772, 0.5566, 0.5574], ["O", 0.8132, 0.2549, 0.655], ["Ge", 0.2206, 0.5532, 0.3916], ["O", 0.3783, 0.9527, 0.5128], ["O", 0.4817, 0.2402, 0.3977], ["O", 0.2839, 0.9599, 0.7867], ["O", 0.5291, 0.6712, 0.8033], ["Ge", 0.6805, 0.1978, 0.8343], ["O", 0.2455, 0.2149, 0.4387], ["O", 0.7242, 0.8419, 0.7439], ["O", 0.7599, 0.2253, 0.3961], ["O", 0.7533, 0.5901, 0.7853], ["O", 0.1689, 0.0733, 0.2527], ["O", 0.323, 0.3059, 0.3328], ["O", 0.9235, 0.109, 0.7197], ["O", 0.6001, 0.2136, 0.5014], ["Ge", 0.404, 0.9361, 0.8215], ["H", 0.1663, 0.483, 0.2083], ["H", 0.2237, 0.1701, 0.2572], ["H", 0.6504, 0.238, 0.2775], ["H", 0.4419, 0.7948, 0.2008], ["H", 0.9577, 0.9823, 0.8401], ["H", 0.3912, 0.5512, 0.8007], ["H", 0.2384, 0.277, 0.896], ["H", 0.8515, 0.3732, 0.8792]]}, "definitions": "The barrier for holes is the channel's valence edge less the insulator's, and that for electrons is the insulator's conduction edge less the channel's. By our own rule, the glass's valence edge passes over one filled level for every 20 anions, which in oxides usually puts it 0.2 to 0.7 eV under the highest, and with nitrogen can put it further. Its conduction edge passes over up to as many empty levels that are spread over fewer than ten atoms.", "run_times": ["r²SCAN and HSE06 on the channel in our DFT code, 2 runs (3 to 12 atoms): 24 to 45 s each on 16 vCPUs (AMD EPYC, Intel Xeon).", "melt, quench and vibrations of the glass with PET-MAD, 6 runs (115 atoms): 2,161 to 2,364 s each on 4 vCPUs (AMD EPYC).", "r²SCAN relaxation of the glass in our DFT code, 6 runs (115 atoms): 174 to 769 s each on 16 vCPUs (AMD EPYC, Intel Xeon).", "levels of the glass in our DFT code, once with HSE06 and twice with dielectric-dependent PBE0, 6 runs (115 atoms): 509 to 985 s each on 16 vCPUs (AMD EPYC, Intel Xeon).", "melt and quench of the film with PET-MAD, 16 runs (142 atoms): 1,406 to 2,376 s each on 4 vCPUs (AMD EPYC, Intel Xeon).", "relaxation of the sheet on the film with PET-MAD and D3, 16 runs (178 atoms): 425 to 786 s each on 4 vCPUs (AMD EPYC).", "r²SCAN+rVV10 relaxation of the stack in our DFT code, 16 runs (178 atoms): 83 to 462 s each on 16 vCPUs (AMD EPYC, Intel Xeon)."]}